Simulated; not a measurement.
{"formula": "Sn3N4", "space_group": "Fd-3m", "property": "the elastic constants, and the bulk, shear and Young's moduli, in a hybrid", "method": {"name": "small strains in a hybrid, starting from the crystal as relaxed in HSEsol", "program": "dft", "run_in": "HSEsol", "as_run": ["The DFT code strained the relaxed crystal in HSEsol. Its stresses are corrected for a coarse k-mesh by runs of r²SCAN."], "in_general": "The crystal is strained slightly along each independent direction, in the hybrid that relaxed it and its own magnetic order. Each cell's atoms are relaxed on a coarse k-mesh, and r²SCAN's change of stress on a fine one corrects for that, except in a magnetic or correlated insulator, or where a strain nearly closes r²SCAN's gap. The moduli are Hill's means at 0 K. The DFT code relaxes the crystal and each strained cell's atoms, and gives the stresses. Our own scripts combine them and fit the constants."}, "notes": ["The DFT code strained the relaxed crystal in HSEsol. Its stresses are corrected for a coarse k-mesh by runs of r²SCAN."], "structure": {"origin_choice": 2, "cell": {"a": 8.944}, "sites": [["Sn", "8a", 0.125, 0.125, 0.125], ["Sn", "16d", 0.5, 0.5, 0.5], ["N", "32e", 0.2588, 0.2588, 0.2588]], "relaxed_in": "HSEsol", "starting_structure": "a calculated one from the Materials Project"}, "values": {"bulk_modulus_in_GPa": 208, "shear_modulus_in_GPa": 115, "Young's_modulus_in_GPa": 291}, "notes_on_the_results": {"notes": ["Elastic constants in GPa (atoms relaxed under strains of about 1%): C₁₁ = 311, C₁₂ = 157, C₄₄ = 150.", "A polycrystal, by Hill's mean: bulk modulus 208 GPa, shear modulus 115 GPa, Young's modulus 291 GPa, Poisson's ratio 0.27.", "Held at HSEsol's lattice and not its own, and with its atoms relaxed, r²SCAN gives a bulk modulus of 217 GPa and a shear modulus of 111 GPa."]}, "run_times": {"this_calculation": ["r²SCAN relaxation in a fixed cell for the elastic constants (14 atoms, 5×5×5 k-mesh, 2 steps): 5 s on 4 vCPUs (AMD EPYC).", "r²SCAN relaxation in a fixed cell for the elastic constants, 2 runs (14 atoms, 5×5×5 k-mesh): 6 s (3 steps) and 7 s (4 steps) on 16 vCPUs (AMD EPYC).", "HSEsol relaxation in a fixed cell for the elastic constants, 2 runs (14 atoms, 3×3×3 k-mesh, 4 steps): 60 s to 1.8 min each on 16 vCPUs (Intel Xeon).", "r²SCAN single point for the elastic constants, 4 runs (14 atoms): from 4 s (3×3×3 k-mesh) to 8 s (5×5×5 k-mesh) on 4 vCPUs (AMD EPYC), summing to 23 s.", "Together these used 50 vCPU-minutes."]}}